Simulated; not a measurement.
{"formula": "Tl4HgI6", "space_group": "P4/mnc", "property": "infrared spectrum", "method": {"name": "r²SCAN+rVV10, from the harmonic vibrations at Γ and the Born charges, with the response to a field in r²SCAN", "program": "dft", "known_error": "In our tests of r²SCAN on 200 measured infrared and Raman lines of 41 crystals, half of the frequencies were within 1.6% and nine in ten within 7%, soft ones worst, but no intensity was compared with a measurement."}, "notes": ["By symmetry, the optical modes are 4A1g + 4B1g + 3B2g + 7Eg, seen in Raman spectra alone; 4A2u + 10Eu, seen in infrared spectra alone; and 4A1u + 5A2g + 3B1u + 2B2u, seen in neither.", "Only a few kinds of bond are examined in naming a mode's motion, so it may also stretch others.", "The lines are at their harmonic, transverse frequencies. Stability away from Γ wasn't calculated. Intensities are areas, averaged over directions and for a mole of the formula as it's written. A relative one has the largest as 100, and is null where symmetry forbids the line. Brackets give the direction of the field that is absorbed. Only the main shares of the kinetic energy are given.", "The values leave out spin–orbit coupling.", "The remaining notes are on the crystal's structure and ground state.", "Without spin–orbit coupling, the gap in r²SCAN+rVV10 of a halide of Tl or Pb is typically about 10% too narrow."], "caution": "Some of these results are doubtful; see the notes after them.", "structure": {"cell": {"a": 9.321, "c": 9.296}, "sites": [["Tl", "8g", 0.1458, 0.6458, 0.25], ["Hg", "2a", 0, 0, 0], ["I", "4e", 0, 0, 0.2917], ["I", "8h", 0.1444, 0.327, 0]], "relaxed_in": "r²SCAN+rVV10", "starting_structure": "a measured one from the Crystallography Open Database"}, "values": {"infrared_active_lines": 14, "strongest_line_cm-1": 43, "its_intensity_km_per_mol": 268, "total_intensity_km_per_mol": 866, "highest_polar_longitudinal_frequency_cm-1": 177, "lines": [{"frequency_cm-1": 9, "symmetry": "Eu (⊥ c)", "relative_intensity": 17, "raman_active": false, "kinetic_energy": "Hg 78%, Tl 18%"}, {"frequency_cm-1": 16, "symmetry": "Eu (⊥ c)", "relative_intensity": 16, "raman_active": false, "kinetic_energy": "Hg 55%, Tl 35%"}, {"frequency_cm-1": 21, "symmetry": "Eg", "relative_intensity": null, "raman_active": true, "kinetic_energy": "Tl 90%"}, {"frequency_cm-1": 29, "symmetry": "B1u", "relative_intensity": null, "raman_active": false, "kinetic_energy": "Tl 100%"}, {"frequency_cm-1": 29, "symmetry": "Eg", "relative_intensity": null, "raman_active": true, "kinetic_energy": "Tl 95%"}, {"frequency_cm-1": 30, "symmetry": "B1g", "relative_intensity": null, "raman_active": true, "kinetic_energy": "Tl 92%"}, {"frequency_cm-1": 32, "symmetry": "A2u (∥ c)", "relative_intensity": 13, "raman_active": false, "kinetic_energy": "Tl 47%, I 27%, Hg 26%"}, {"frequency_cm-1": 34, "symmetry": "Eg", "relative_intensity": null, "raman_active": true, "kinetic_energy": "Tl 95%"}, {"frequency_cm-1": 34, "symmetry": "A1g", "relative_intensity": null, "raman_active": true, "kinetic_energy": "Tl 76%, I 24%"}, {"frequency_cm-1": 35, "symmetry": "B1g", "relative_intensity": null, "raman_active": true, "kinetic_energy": "Tl 92%"}, {"frequency_cm-1": 35, "symmetry": "A1u", "relative_intensity": null, "raman_active": false, "kinetic_energy": "I 51%, Hg 48%"}, {"frequency_cm-1": 36, "symmetry": "Eu (⊥ c)", "relative_intensity": 9, "raman_active": false, "kinetic_energy": "Tl 43%, Hg 30%, I 27%"}, {"frequency_cm-1": 37, "symmetry": "A2g", "relative_intensity": null, "raman_active": false, "kinetic_energy": "Tl 91%"}, {"frequency_cm-1": 37, "symmetry": "B2u", "relative_intensity": null, "raman_active": false, "kinetic_energy": "Tl 78%, I 22%"}, {"frequency_cm-1": 37, "symmetry": "B1u", "relative_intensity": null, "raman_active": false, "kinetic_energy": "Tl 99%"}, {"frequency_cm-1": 43, "symmetry": "Eu (⊥ c)", "relative_intensity": 100, "raman_active": false, "kinetic_energy": "I 47%, Tl 46%"}, {"frequency_cm-1": 44, "symmetry": "A2u (∥ c)", "relative_intensity": 5, "raman_active": false, "kinetic_energy": "Tl 94%"}, {"frequency_cm-1": 44, "symmetry": "A1u", "relative_intensity": null, "raman_active": false, "kinetic_energy": "Tl 98%"}, {"frequency_cm-1": 47, "symmetry": "Eu (⊥ c)", "relative_intensity": 28, "raman_active": false, "kinetic_energy": "Tl 61%, I 28%"}, {"frequency_cm-1": 50, "symmetry": "B2g", "relative_intensity": null, "raman_active": true, "kinetic_energy": "Tl 65%, I 35%"}, {"frequency_cm-1": 50, "symmetry": "Eu (⊥ c)", "relative_intensity": 26, "raman_active": false, "kinetic_energy": "I 77%, Tl 19%"}, {"frequency_cm-1": 54, "symmetry": "Eg", "relative_intensity": null, "raman_active": true, "kinetic_energy": "I 96%"}, {"frequency_cm-1": 55, "symmetry": "A1g", "relative_intensity": null, "raman_active": true, "kinetic_energy": "I 98%"}, {"frequency_cm-1": 57, "symmetry": "A2u (∥ c)", "relative_intensity": 75, "raman_active": false, "kinetic_energy": "I 77%"}, {"frequency_cm-1": 57, "symmetry": "A2g", "relative_intensity": null, "raman_active": false, "kinetic_energy": "Tl 93%"}, {"frequency_cm-1": 58, "symmetry": "Eu (⊥ c)", "relative_intensity": 6, "raman_active": false, "kinetic_energy": "I 85%"}, {"frequency_cm-1": 60, "symmetry": "B1g", "relative_intensity": null, "raman_active": true, "kinetic_energy": "I 96%"}, {"frequency_cm-1": 60, "symmetry": "Eg", "relative_intensity": null, "raman_active": true, "kinetic_energy": "I 94%"}, {"frequency_cm-1": 63, "symmetry": "B2u", "relative_intensity": null, "raman_active": false, "kinetic_energy": "I 78%, Tl 22%"}, {"frequency_cm-1": 63, "symmetry": "B1g", "relative_intensity": null, "raman_active": true, "kinetic_energy": "I 88%"}, {"frequency_cm-1": 63, "symmetry": "Eg", "relative_intensity": null, "raman_active": true, "kinetic_energy": "I 94%"}, {"frequency_cm-1": 64, "symmetry": "B2g", "relative_intensity": null, "raman_active": true, "kinetic_energy": "I 75%, Tl 25%"}, {"frequency_cm-1": 65, "symmetry": "B1u", "relative_intensity": null, "raman_active": false, "kinetic_energy": "I 99%"}, {"frequency_cm-1": 65, "symmetry": "Eu (⊥ c)", "relative_intensity": 7, "raman_active": false, "kinetic_energy": "I 90%"}, {"frequency_cm-1": 65, "symmetry": "A1g", "relative_intensity": null, "raman_active": true, "kinetic_energy": "I 78%, Tl 22%"}, {"frequency_cm-1": 68, "symmetry": "A2g", "relative_intensity": null, "raman_active": false, "kinetic_energy": "I 94%"}, {"frequency_cm-1": 71, "symmetry": "Eu (⊥ c)", "relative_intensity": 3, "raman_active": false, "kinetic_energy": "I 93%"}, {"frequency_cm-1": 74, "symmetry": "Eg", "relative_intensity": null, "raman_active": true, "kinetic_energy": "I 96%"}, {"frequency_cm-1": 75, "symmetry": "A2g", "relative_intensity": null, "raman_active": false, "kinetic_energy": "I 90%"}, {"frequency_cm-1": 79, "symmetry": "A1u", "relative_intensity": null, "raman_active": false, "kinetic_energy": "I 99%"}, {"frequency_cm-1": 82, "symmetry": "Eu (⊥ c)", "relative_intensity": 0, "raman_active": false, "kinetic_energy": "I 97%"}, {"frequency_cm-1": 84, "symmetry": "B2g", "relative_intensity": null, "raman_active": true, "kinetic_energy": "I 90%"}, {"frequency_cm-1": 122, "symmetry": "A2g", "relative_intensity": null, "raman_active": false, "kinetic_energy": "I 99%", "motion": "stretches Hg–I"}, {"frequency_cm-1": 122, "symmetry": "A1g", "relative_intensity": null, "raman_active": true, "kinetic_energy": "I 100%", "motion": "stretches Hg–I"}, {"frequency_cm-1": 174, "symmetry": "A2u (∥ c)", "relative_intensity": 19, "raman_active": false, "kinetic_energy": "Hg 51%, I 48%", "motion": "stretches Hg–I"}, {"frequency_cm-1": 174, "symmetry": "A1u", "relative_intensity": null, "raman_active": false, "kinetic_energy": "Hg 52%, I 48%", "motion": "stretches Hg–I"}]}, "ground_state": {"method": "r²SCAN+rVV10", "program": "dft", "energy_above_hull_meV_per_atom": 0, "magnetic_order": "none"}, "notes_on_the_results": {"notes": ["The Born charges, as means over directions and each element's atoms, are 2.16 for Tl, 2.55 for Hg and −1.87 for I. A line's dipole needn't follow from the mean Born charges, since their principal values run from −2.22 to −1.28 for I.", "The polar mode at 9 cm⁻¹ is so soft that a small error in the forces would move it far.", "The lowest vibration at Γ, at 9 cm⁻¹, is too near zero to tell whether the crystal would distort.", "The remaining notes are on the crystal's structure and ground state.", "The crystal's relaxation began in space group P4nc with 22 atoms in the primitive cell, and ended within 0.03 Å of the higher symmetry of space group P4/mnc."]}, "run_times": {"this_property": ["r²SCAN+rVV10 finite-difference Γ-point phonons with their ground state, 2 runs (22 atoms): 4.2 min (36 k-points) and 8.8 min (108 k-points) on 16 vCPUs (AMD EPYC).", "r²SCAN DFPT permittivity and Born charges with their ground state (22 atoms, 36 k-points, further k-points of its own for the field's response): 94 s on 16 vCPUs (AMD EPYC).", "Together these used 3.9 vCPU-hours."]}}